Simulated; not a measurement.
{"formula": "Sc8CoCu2", "space_group": "C2/m", "property": "plasma frequency and Fermi velocity", "method": {"name": "r²SCAN", "program": "The DFT code and BoltzTraP2 26.3.1", "known_error": "In our tests on 28 metals, its plasma frequencies missed the measured ones by 13% in the median and were mostly too high, most of all in the magnets Fe and FeSn, at 1.7 and 2.6 times the measured."}, "notes": ["BoltzTraP2 interpolated the bands from 761 irreducible k-points. The sums over the Fermi surface are at 300 K, without spin–orbit coupling. The plasma frequency is Drude's, unscreened. All electrons are taken to have one mean free path λ, which isn't calculated. Correlations that make electrons heavier are left out.", "These are the figures of the magnetic order that is given, and can change much with that order.", "The remaining notes are on the crystal's structure and ground state.", "r²SCAN puts the magnetic metals Cr, Fe and Co too low in energy beside many of their compounds, so one that has been made can seem unstable, most of all where that element is among its competing phases.", "r²SCAN can give a metal moments that are too large, or that the real one lacks, and can choose the wrong order."], "values": {"plasma_frequency_eV": 1.49, "rms_fermi_velocity_1e5_m_per_s": 1.81, "resistivity_times_mean_free_path_1e-16_ohm_m2": 42.6, "lowest_plasma_frequency_eV": 1.21, "highest_plasma_frequency_eV": 1.63, "resistivity_times_mean_free_path_along_best_axis_1e-16_ohm_m2": 37.5, "resistivity_times_mean_free_path_along_worst_axis_1e-16_ohm_m2": 58.5, "spin_polarisation_of_current_percent": 50}, "structure": {"cell": {"a": 15.764, "b": 4.738, "c": 6.216, "beta": 108.69}, "sites": [["Sc", "4i", 0.0935, 0, 0.442], ["Sc", "4i", 0.1663, 0, 0.9716], ["Sc", "4i", 0.3041, 0, 0.6929], ["Sc", "4i", 0.47, 0, 0.2084], ["Co", "2a", 0, 0, 0], ["Cu", "4i", 0.3173, 0, 0.2922]], "relaxed_in": "r²SCAN", "starting_structure": "a calculated one from the Alexandria database"}, "ground_state": {"method": "r²SCAN", "program": "dft", "energy_above_hull_meV_per_atom": 2, "magnetic_order": "ferromagnetic"}, "notes_on_the_results": {"notes": ["The plasma frequency is 1.63 eV at 12° from a, 1.58 along b and 1.21 at 12° from the normal to the ab plane, with a root mean square of 1.49.", "The resistivity times λ is 58.5 × 10⁻¹⁶ Ω m² at 6° from the normal to the ab plane and 37.5 across that direction, with a harmonic mean of 42.6.", "The mean plasma frequency is 1.29 eV for the majority spin and 0.75 eV for the minority spin, which add in squares. In these sums the two spins have 0.42 and 0.10 states per eV and atom, with root-mean-square velocities of 1.74 and 2.05 × 10⁵ m/s. With one relaxation time, the current's spin polarisation is 50%, in favour of the majority spin."]}, "run_times": {"this_property": ["r²SCAN single point with band energies, 6 runs (11 atoms, 576 k-points, spin-polarised): from 44 s (bands at 380 k-points) to 86 s (bands at 320 k-points) on 16 vCPUs (AMD EPYC), summing to 6.7 min.", "BoltzTraP2, band interpolation and Boltzmann transport, 3 runs (11 atoms, 16 bands): from 3 s (104 irreducible k-points) to 8 s (761 irreducible k-points) on 4 vCPUs (AMD EPYC), summing to 15 s.", "Together these used 1.8 vCPU-hours."]}}